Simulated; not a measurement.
{"formula": "AgCuAl2S4", "space_group": "I-42m", "property": "point defect", "of": {"defect": "Ag vacancy"}, "method": {"name": "HSE06 supercell at one k-point, with the atoms held where r²SCAN left them after a search in PBEsol, and corrected for its size", "program": "VASP 6.6.1, with our DFT code for the band gap and the permittivities, and pydefect 0.10.1 for the correction"}, "notes": ["Charges from +1 to −1 were calculated, in a supercell of 48 atoms whose images lie 10.1 Å apart. There, at one mean-value k-point, away from Γ, VASP relaxed six defect structures with PBEsol, and then, with r²SCAN, the best at each charge that the defect held. A relaxation stops, often at its first step in the second functional, once it is predicted to gain under 4 meV more in the first or 8 meV in the second, and that gain is counted. One that runs out of steps may have up to 50 meV left. The size correction (after Kumagai and Oba) uses a static permittivity of 7.4 to 7.9 by axis.", "The remaining notes are on the crystal's structure and ground state.", "r²SCAN puts Cu's and Ag's filled d levels too high, so such a compound's gap is typically 0.6 to 1.1 eV too narrow, and can close."], "caution": "Some of these results are doubtful; see the notes after them.", "values": {"host_band_gap_eV": 2.58, "stable_charges": [0, -1], "transition_levels": [{"charges": "0/-1", "above_valence_band_eV": 0.25, "below_conduction_band_eV": 2.33, "kind": "shallow acceptor"}]}, "structure": {"cell": {"a": 5.307, "c": 11.192}, "sites": [["Ag", "2a", 0, 0, 0], ["Cu", "2b", 0, 0, 0.5], ["Al", "4d", 0, 0.5, 0.25], ["S", "8i", 0.2329, 0.2329, 0.3651]], "relaxed_in": "r²SCAN", "starting_structure": "a calculated one from the Alexandria database"}, "ground_state": {"method": "r²SCAN", "program": "our DFT code", "energy_above_hull_meV_per_atom": 39, "magnetic_order": "none"}, "notes_on_the_results": {"notes": ["VASP then ran HSE06 on two of the defect's structures and on the perfect cell, with the atoms held. Those are the states that were stable in r²SCAN or might become so, and the hybrid hasn't tested any other charge. The valence-band top is the perfect cell's highest level, moved by r²SCAN's step from its k-point to the true top, and the gap of 2.6 eV is HSE06's by our DFT code.", "As the Fermi level rises through the gap, the defect's charge goes from 0 to −1. (0/−1) is shallow: no deeper state of its hole was found, and a hydrogen-like model with a calculated band mass of 1.1 free-electron masses binds it by roughly 0.25 eV. No positive state was found to be stable in the gap.", "Counting from the valence-band top, the study from r²SCAN's energies, in the same gap, has (0/−1) shallow, about 0.25 eV from the valence-band top by a hydrogen-like model.", "At a charge of −1, its 4 nearest S (at first 2.51 Å away) move about 0.15 Å inwards.", "In HSE06 some of the charge is in a band at a charge of 0, so that state is left out.", "These further numbers aren't settled. A state at a charge of 0 isn't counted, since some of the charge is in a band. If it is counted, then by HSE06's own states, at 0 and −1, (0/−1) lies 0.27 eV above the valence-band top. The energy of so spread a hole depends on the cell. At its one k-point, the perfect crystal's highest filled level lies 0.08 eV below the valence-band top, and the hole gains up to 0.14 eV by exchange with itself.", "A shallow level's depth isn't the hybrid's own, since the model takes its mass and permittivity from the study in r²SCAN. HSE06 often makes so wide a gap too narrow, by a few tenths of an eV or, in the widest, by over 2 eV, so levels may lie further from one edge or both than is given, and one just inside the true gap may be missed."], "on_the_method": {"known_error": "This sort of defect wasn't checked systematically, but donors' levels deeper than 0.1 eV were 0.3 eV from measured ones on average, and anion vacancies' 0.5 eV."}}, "run_times": {"this_property": ["Our DFT code, r²SCAN single point (8 atoms, 75 k-points): 5 s on 4 vCPUs (Intel Xeon 6975P-C).", "Our DFT code, HSE06 single point with band energies (8 atoms, 75 k-points, bands at 2 k-points): 33 s on 16 vCPUs (AMD EPYC).", "Our DFT code, r²SCAN single point with band energies (8 atoms, 147 k-points, bands at 4 k-points): 4 s on 4 vCPUs (Intel Xeon 6975P-C).", "Our DFT code, r²SCAN DFPT Γ-point phonons, permittivity and Born charges with their ground state (8 atoms, 5×5×5 k-mesh, further k-points of its own for the field's response): 32 s on 16 vCPUs (AMD EPYC).", "pydefect, finite-size charge corrections, 6 runs: 2 s each on 4 vCPUs, summing to 12 s.", "Its runs, timed or not, include those on the perfect crystal, and the semilocal search for the defect's structures."]}}